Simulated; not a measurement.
{"formula": "Ba4InO", "space_group": "Cmcm", "property": "surface energy and work function", "of": {"face": "(0 0 1)", "termination": "half a plane of Ba, with BaInO at 1.93 Å beneath it as cut"}, "method": {"name": "r²SCAN+rVV10 on a slab", "program": "dft"}, "notes": ["The cut leaves half of one plane on each side, and a face that ends in a whole plane can have very different values.", "The cut breaks 7.1 Ba–In (3.90 to 4.01 Å) and 5.3 Ba–O (2.66 to 2.71 Å) bonds per nm², for the two new faces together.", "The slab is bare and stoichiometric. A learned potential (PET-OMat) chose its cut and starting positions, from which r²SCAN+rVV10 relaxed it, with its middle held.", "The remaining notes are on the crystal's structure and ground state.", "r²SCAN+rVV10 can give a metal moments that are too large, or that the real one lacks, and can choose the wrong order."], "caution": "Some of these results are doubtful; see the notes after them.", "values": {"surface_energy_J_per_m2": null, "work_function_eV": null}, "structure": {"cell": {"a": 5.581, "b": 20.223, "c": 7.759}, "sites": [["Ba", "4a", 0, 0, 0], ["Ba", "4c", 0, 0.4165, 0.25], ["Ba", "8f", 0, 0.1831, 0.0014], ["In", "4c", 0, 0.605, 0.25], ["O", "4c", 0, 0.9062, 0.25]], "relaxed_in": "r²SCAN+rVV10", "starting_structure": "a calculated one from the Alexandria database", "slab": {"atoms": 48, "thickness_A": 15.5, "surface_cell": {"a": 10.49, "b": 11.16, "gamma": 74.6}}}, "ground_state": {"method": "r²SCAN+rVV10", "program": "dft", "energy_above_hull_meV_per_atom": 27, "magnetic_order": "ferromagnetic", "kind_of_order_is_decided_in_this_method": false}, "notes_on_the_results": {"notes": ["More than 3.5 Å below the face, neighbouring atoms move 2.9 Å against each other as the slab relaxes, so it may no longer be a piece of this crystal. So its figures are unreliable, and none is given as a value.", "The remaining notes are on the crystal's structure and ground state.", "The magnetic order is undecided, since a rougher run with opposed spins, which are slight within the atomic spheres, ended near or below parallel spins and wasn't followed up."], "on_the_method": {"known_error": "None applies, since it gives no value."}}, "run_times": {"this_property": ["The learned potential PET-OMat, first guess at the structure, which DFT may not use (12 atoms): 7 s on 4 vCPUs (Intel Xeon).", "The learned potential PET-OMat, screening and relaxations of candidate slabs, 3 runs (at most 96 atoms): from 77 s (1 face) to 11 min (15 faces) on 16 vCPUs, summing to 15 min.", "r²SCAN+rVV10 relaxation in a fixed cell, 4 runs (spin-polarised, cell with vacuum): from 85 s (24 atoms, 35 k-points, 5 steps) to 9.4 min (48 atoms, 16 k-points, 11 steps) on 16 vCPUs (AMD EPYC), summing to 16 min.", "r²SCAN+rVV10 single point, 7 runs (spin-polarised): from 78 s (12 atoms, 490 k-points) to 5.0 min (48 atoms, 30 k-points, cell with vacuum) on 16 vCPUs (AMD EPYC), summing to 19 min.", "Together these used 13 vCPU-hours.", "These runs were for 4 cuts of its faces together."]}}